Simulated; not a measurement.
{"formula": "Sr3MgRu2O9", "space_group": "P-3m1", "property": "Bader charges", "method": {"name": "r²SCAN, with Bader's analysis of the density", "program": "our DFT code", "known_error": "In our tests on over 100 crystals, our DFT code's and VASP's mean charges of an element differed by 0.01 e in the median, and by about 0.3 e at most, in perchlorates, where our DFT code's match a calculation with all the electrons."}, "notes": ["A Bader charge is not an oxidation state: in a salt it's usually smaller, and in an alloy it also counts how the atoms share the space.", "Our own script averages the atoms' charges, and gives any maximum of the density on a bond between two like atoms of a non-metal or metalloid to those atoms.", "The remaining notes are on the crystal's structure and ground state.", "r²SCAN can choose the wrong magnetic order, or give one to a crystal that really has none."], "caution": "The crystal's structure or ground state is in some doubt; see the notes after the results.", "values": {"mean_charges_e": {"Sr": 1.64, "Mg": 1.77, "Ru": 2.12, "O": -1.21}, "mean_basin_volumes_Å3": {"Sr": 15.8, "Mg": 4.3, "Ru": 9.4, "O": 12.5}}, "structure": {"cell": {"a": 5.562, "c": 6.815}, "sites": [["Sr", "1a", 0, 0, 0], ["Sr", "2d", "1/3", "2/3", 0.3371], ["Mg", "1b", 0, 0, 0.5], ["Ru", "2d", "1/3", "2/3", 0.8288], ["O", "3e", 0.5, 0, 0], ["O", "6i", 0.1713, 0.8287, 0.6727]], "relaxed_in": "r²SCAN", "starting_structure": "a calculated one from the Alexandria database"}, "ground_state": {"method": "r²SCAN", "program": "our DFT code", "energy_above_hull_meV_per_atom": 0, "magnetic_order": "antiferromagnetic"}, "notes_on_the_results": {"notes": ["The remaining notes are on the crystal's structure and ground state.", "Without a U, the gap in r²SCAN of a compound with moments on an open d shell can be several times too narrow.", "The ground state leaves out spin–orbit coupling, which is strong on Ru, and can change or remove the moments, and with them the order and any gap."]}, "run_times": {"this_property": ["Our DFT code, r²SCAN single point with Bader charges (15 atoms, 288 k-points, spin-polarised): 21 s on 16 vCPUs (AMD EPYC)."]}}